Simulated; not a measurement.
{"formula": "K4HgAs2", "space_group": "R-3m", "property": "orbital make-up of the electronic states", "method": {"name": "r²SCAN+rVV10, with Löwdin's projections of the states", "program": "our DFT code", "known_error": "In our tests on 61 crystals, our DFT code and VASP agreed within 0.05 eV on a centre and 1 point on a share nine times in ten, but another choice of orbitals often changes a share by 10 to 60% of itself, and typically moves a centre by 0.1 eV, or by 0.3 for an early metal's d and 0.7 for a metal's p."}, "notes": ["Our DFT code projects the states on free atoms' orbitals, made orthogonal by Löwdin's method, and our own script averages over energy, so counts and shares are approximate.", "A shell's centre is the mean energy of the middle 80% of its filled states, over all its element's atoms, and its marks are the means around their 10% and 90% points. Its count includes its share of the bonds, so a formally empty shell has one too.", "Energies are from the valence-band top, and states are counted down to −17 eV. A shell may have gaps between its marks, so its centre is a mean and needn't be a level. Weight in a distant band can pull a mark far out, and the centre too.", "The shares of the highest filled and the lowest empty state are means over any states that are degenerate with them. Those within 0.3 eV can differ, since a flatter band nearby can outweigh that state.", "These states are calculated without spin–orbit coupling, which would split Hg 5d.", "The remaining notes are on the crystal's structure and ground state.", "Without spin–orbit coupling, a narrow gap in r²SCAN+rVV10 of a compound of Sb, Te, Hg or Tl can be too wide as well as too narrow."], "caution": "Some of these results are doubtful; see the notes after them.", "structure": {"cell": {"a": 5.7, "c": 27.749}, "sites": [["K", "6c", 0, 0, 0.2073], ["K", "6c", 0, 0, 0.3878], ["Hg", "3a", 0, 0, 0], ["As", "6c", 0, 0, 0.0894]], "relaxed_in": "r²SCAN+rVV10", "starting_structure": "a measured one from the Crystallography Open Database"}, "values": {"filled_shells": {"K 3p": {"electrons_per_atom": 6.0, "centre_eV": -14.48, "lower_mark_eV": -14.7, "upper_mark_eV": -14.3}, "Hg 5d": {"electrons_per_atom": 9.9, "centre_eV": -7.04, "lower_mark_eV": -7.6, "upper_mark_eV": -6.8}, "As 4s": {"electrons_per_atom": 1.8, "centre_eV": -9.36, "lower_mark_eV": -10.3, "upper_mark_eV": -6.1}, "As 4p": {"electrons_per_atom": 4.6, "centre_eV": -0.82, "lower_mark_eV": -2.9, "upper_mark_eV": -0.1}}, "shares_within_0.3_eV_of_the_valence_band_top_percent": {"As 4p": 91, "Hg 5d": 2, "the rest": 7}, "shares_within_0.3_eV_of_the_conduction_band_bottom_percent": {"As 4s": 19, "As 4p": 15, "Hg 5d": 3, "the rest": 63}, "shares_of_the_highest_filled_state_percent": {"As 4p": 94, "Hg 5d": 2, "the rest": 4}, "shares_of_the_lowest_empty_state_percent": {"As 4s": 21, "As 4p": 9, "Hg 5d": 3, "the rest": 67}}, "ground_state": {"method": "r²SCAN+rVV10", "program": "our DFT code", "energy_above_hull_meV_per_atom": 0, "magnetic_order": "none"}, "notes_on_the_results": {"notes": ["The highest energy at which K 3p holds most of the states is −14.29 eV, and the next band begins 3.90 eV above that.", "The rest of the states lies in shells that aren't named, such as most elements' outer s, or in no orbital, as between the atoms. At the conduction-band bottom it is so large that the named shells are a poor description. Most metals' empty p shells aren't projected on, so their neighbours' counts and shares take in part of that weight."]}, "run_times": {"this_property": ["Our DFT code, r²SCAN+rVV10 single point with density of states (7 atoms, 5×5×5 k-mesh, 12×12×12 k-mesh for the density of states): 19 s on 16 vCPUs (AMD EPYC)."]}}